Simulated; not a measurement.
{"material": "amorphous Ta₅₅Zr₃₁Ti₁₄ oxide", "family": "optical oxide films and glasses", "design": {"base": "Ta", "second": "Zr", "second_percent": 31, "third": "Ti", "third_percent": 14, "fourth": null, "fourth_percent": 0}, "nominal_atomic_percent": {"O": 69.47, "Ta": 16.79, "Ti": 4.27, "Zr": 9.47}, "method": "The learned potential PET-MAD-S 1.6 cooled 6 melts of about 99 atoms (starting temperature 4100 to 4400 K) at 90 to 97 K/ps, with its pressure corrected to DFT's, to 45% of their starting temperature, and then to 300 K in a few ps. r²SCAN+rVV10 then relaxed each glass's atoms and volume at 0 K. Springs kept the hot anions from pairing. So fast a quench leaves more disorder than a real glass has, and the composition may really crystallise or unmix. VASP then calculated the cells in r²SCAN+rVV10 at one k-point, without spin. A cell counts as relaxed if no force is over 0.15 eV/Å. A learned potential proposes how the ions follow a strain or a field, and directions in which it slides are pinned. That can leave one cell's modulus a fifth too high. The moduli are Voigt's averages, an upper bound. Neighbours are counted within 1.32 times the cation's usual distance to its three nearest anions, and their means are over the cations. The mean bond length averages each kind of bond's median. The formation energy is from the elements' crystals and molecules, whose runs had their own cutoff and k-meshes, with no correction. The electrons' responses are plain r²SCAN's. The spectrum is of independent electrons on a finer mesh, with the empty bands raised by HSE06's shift. Tauc's line is fitted where α is 30,000 to 200,000 per cm, and no gap is given where it ends well below the cells' lowest transitions. The index is at 633 nm, from ε∞ in a finite field, with that spectrum's dispersion.", "check_against_measurements": {"summary": "Against measurements on dense films and bulk glasses of oxides and oxynitrides, this method's mean error, and its root-mean-square error in a change, were: density 1% low and 5% (45 cases); Young's modulus 18% low and 21% (29 cases); index 1% high and 3% (34 cases); dielectric constant κ 3% low and 37% (76 cases); Tauc gap 13% low and 23% (31 cases, and 1 with no value). Over amorphous materials of all sorts, they were 1% high and 2% for 50 bond lengths, and 1% high and 13% for 53 coordination numbers. No formation energy or thermal conductivity was compared.", "properties": {"density": {"bar": "met", "least_change_taken_as_resolved": "12%"}, "Young's modulus": {"bar": "missed, with an error in a change of 21% (23% among films), against a bar of 11% and 64% for predicting no change", "least_change_taken_as_resolved": "26%"}, "refractive index": {"bar": "missed, with an error in a change of 4.1% among films, against a bar of 3.5% and 19% for predicting no change", "least_change_taken_as_resolved": "7%"}, "dielectric constant κ": {"bar": "missed, with an error in a change of 37% (45% among films), against a bar of 15% and 90% for predicting no change", "least_change_taken_as_resolved": "57%"}, "Tauc gap": {"bar": "missed, with an error in a change of 23%, against a bar of 9% and 39% for predicting no change", "least_change_taken_as_resolved": "26%"}, "mean bond length": {"bar": "missed, with an error in a change of 2.7% among films, against a bar of 2% and 22% for predicting no change", "least_change_taken_as_resolved": "4%"}, "mean coordination number": {"bar": "missed, with an error in a change of 13% (15% among films), against a bar of 10% and 69% for predicting no change", "least_change_taken_as_resolved": "17%"}}}, "known_limit": "In the comparison with measurements, five of nine films with much La or Zr had a calculated κ of 1.6 to 1.8 times the measured one, though two of LaLuO₃ had a third too little. So a rise in κ that comes from adding either may not be real.", "density_g_per_cm3": {"mean": 6.564, "standard_error": 0.114, "cells": 6}, "youngs_modulus_gpa": {"mean": 100.829, "standard_error": 6.722, "cells": 5}, "refractive_index": {"mean": 2.13, "standard_error": 0.015, "cells": 4}, "static_dielectric_constant": {"mean": 19.724, "standard_error": 1.044, "cells": 4}, "tauc_gap_ev": {"mean": 4.556, "standard_error": 0.109, "cells": 4}, "mean_coordination": {"mean": 5.791, "standard_error": 0.061, "cells": 6}, "mean_bond_length_angstrom": {"mean": 2.005, "standard_error": 0.006, "cells": 6}, "formation_energy_ev_per_atom": {"mean": -3.232, "standard_error": 0.006, "cells": 6}, "reuss_lower_bound_on_youngs_modulus_gpa": 88.227, "neighbours": {"O": {"Ta": {"number": 1.365, "median_distance_angstrom": 1.96}, "Ti": {"number": 0.321, "median_distance_angstrom": 1.894}, "Zr": {"number": 0.86, "median_distance_angstrom": 2.117}}, "Ta": {"O": {"number": 5.65, "median_distance_angstrom": 1.96}}, "Ti": {"O": {"number": 5.115, "median_distance_angstrom": 1.894}}, "Zr": {"O": {"number": 6.357, "median_distance_angstrom": 2.117}}}, "spectrum": {"note": "Near and below the gap it includes the defect states that so fast a quench leaves.", "photon_energy_ev": [3.6, 4.1, 4.6, 5.1, 5.6, 6.1, 6.6, 7.1, 7.6], "epsilon_2": [0.0, 0.0, 0.043, 0.613, 2.097, 3.913, 5.151, 5.653, 5.57]}, "notes_on_the_results": {"remarks": ["Cell 5 gave no elastic constants. They came out unstable, which this method's noise can cause.", "HSE06's highest filled and lowest empty levels at Γ, which may be a defect's, lie 4.69, 4.56, 4.44, 4.88 eV apart in the cells. It puts the six levels on each side of the gap 1.15 eV further apart, on average, than r²SCAN does.", "Tauc's line is fitted to the cells' mean r²SCAN spectrum of independent electrons, raised by that much, where α is 30,000 to 200,000 cm⁻¹. α first reaches 10,000 cm⁻¹ at 4.75 eV and 100,000 cm⁻¹ at 5.30 eV.", "The cells' own indices are 2.110, 2.164, 2.144, 2.102, and those cells' mean density is 6.430 g/cm³."]}, "run_times": ["melt and quench on the learned potential PET-MAD-S 1.6 (with VASP's single points, to correct its pressure), 6 runs (98 to 102 atoms): 5,520 to 7,602 s each on 4 vCPUs (AMD EPYC).", "r²SCAN+rVV10 relaxation in VASP, 6 runs (98 to 102 atoms): 397 to 1,323 s each on 16 vCPUs (AMD EPYC, Intel Xeon).", "r²SCAN response to a field in VASP, 4 runs (98 to 102 atoms): 1,607 to 2,631 s each on 16 vCPUs (AMD EPYC).", "r²SCAN+rVV10 force constants in VASP, 4 runs (98 to 102 atoms): 712 to 966 s each on 16 vCPUs (AMD EPYC, Intel Xeon).", "r²SCAN+rVV10 elastic constants in VASP, 5 runs (98 to 102 atoms): 1,263 to 1,555 s each on 16 vCPUs (AMD EPYC, Intel Xeon).", "HSE06 levels in VASP, 4 runs (98 to 102 atoms): 168 to 308 s each on 16 vCPUs (AMD EPYC, Intel Xeon).", "r²SCAN optical spectrum in VASP, 4 runs (98 to 102 atoms): 685 to 1,333 s each on 16 vCPUs (AMD EPYC, Intel Xeon).", "r²SCAN+rVV10 elastic constants in VASP, with no result: 1,110 s on 16 vCPUs (AMD EPYC)."]}